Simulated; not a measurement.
{"series": "H that takes the H off one passivated site (at H114, a dangling bond on Ga, backed by two As and one O) in a stack of Al₂O₃ on cation-terminated In₀.₅Ga₀.₅As(001), by that H", "what_changes": "that H", "about": "These values are gathered from the members' own records, and the series may have further members that aren't given here. A pair of members is compared in the methods that have both. The methods disagree on it if two put it in opposite orders, each by more than any stated margin, and it's otherwise too close to tell if one is within that margin. Signs are counted likewise. A percentage is null where the mean size is within the margin. Agreement between methods doesn't show that they're right.", "quantities": [{"quantity": "the barrier from the start, in eV", "methods_and_checks": ["Plane-wave PAW DFT, with waves that fade out about a cutoff of 510 eV and end at 561, the one k-point (¼, ¼, ¼) and 0.01 eV of Gaussian smearing. A learned potential proposed each route, and r²SCAN and HSE06 each relaxed its ends and its elastic band, unless a member's note says otherwise. The other hybrids are single points on HSE06's path, and the other functionals on r²SCAN's. Each member has its own lowest route, so the partner atoms can differ, as well as what the series changes. A route has a start and an end. Each is this route's own local minimum, with the reactants or the products side by side, and their lowest form can lie well under it. A site alone was relaxed once from the clean stack's structure, with no search for lower forms. Against 10 measured activation energies of H₂'s reaction with dangling bonds and of the H's loss, with zero-point terms, HSE06 was 0.35 eV off on average (16% of their size). That missed our marks, but beat predicting no change between like cases. The others' mean misses were: HISS 0.36 eV (17%), r²SCAN 0.39 eV (18%). At the Si and Ge of a channel, its barriers counted from H₂ in the gas were on average 0.33 eV too low (21%), and its energies to free an H atom 0.48 eV too high (18%). Some of the measured barriers count from H₂ dissolved in the oxide, which could move that first error by 0.1 eV (6%) either way. Those are all in Si, SiGe, SiC or SiO₂, and no other material's, passivant's or step's energy was checked. For Al₂O₃ on cation-terminated In₀.₅Ga₀.₅As(001), the HSE06 barrier for holes from In₀.₅Ga₀.₅As into amorphous Al₂O₃, as a mean over its interfaces, is 0.50 eV (19%) under one laboratory's measurement. For Al₂O₃ on cation-terminated In₀.₅Ga₀.₅As(001), the HSE06 barrier for electrons from the valence edge of In₀.₅Ga₀.₅As into amorphous Al₂O₃, as a mean over its interfaces, is 0.08 eV (2%) under the median of 2 laboratories' measurements. On Al₂O₃ on cation-terminated In₀.₅Ga₀.₅As(001): The disorder of so small a cell leaves a built-in field of about 0.5 V/nm in the film, in HSE06, which shifts its levels with depth."], "members": [{"member": "H in a bond of the channel, with the charge +1", "note": "The step is Ga–H + H in a bond of the channel → bare Ga + H₂, in a cell of charge +1. In HSE06 and r²SCAN H264 starts on As93 alone, and not midway in a bond. In r²SCAN another route's start, with the reactants placed otherwise, lies 0.69 eV under this one's, so the barrier from there is that much higher. In r²SCAN another route's end, with the products placed otherwise, lies 0.24 eV under this one's, so the barrier from there is that much higher.", "HSE06": 0.8, "HISS": 0.98, "r²SCAN": 0.75}, {"member": "H in a bond of the channel, with the charge −1", "note": "The step is Ga–H + H in a bond of the channel → bare Ga + H₂, in a cell of charge −1. In HSE06 and r²SCAN H264 starts on In99 alone, and not midway in a bond.", "HSE06": 0.5, "HISS": 0.72, "r²SCAN": 0.38}, {"member": "a proton on an anion", "note": "The step is Ga–H + H on an anion → bare Ga + H₂, in a cell of charge +1.", "HSE06": 0.78, "HISS": 0.91, "r²SCAN": 0.65}], "agreement": {"margin": 0.05, "all methods": {"on_each_member's_sign": {"agree": 3, "disagree": 0}, "on_each_pair's_order": {"agree": 2, "disagree": 0, "too_close_to_tell": 1}}, "HISS against HSE06": {"on_each_member's_sign": {"agree": 3, "disagree": 0}, "on_each_pair's_order": {"agree": 2, "disagree": 0, "too_close_to_tell": 1}, "mean_difference": 0.177, "mean_absolute_difference_as_percent_of_the_mean_size": 25.5, "mean_absolute_difference_in_changes_between_members_as_percent_of_their_mean_size": 30.0}, "r²SCAN against HSE06": {"on_each_member's_sign": {"agree": 3, "disagree": 0}, "on_each_pair's_order": {"agree": 2, "disagree": 0, "too_close_to_tell": 1}, "mean_difference": -0.1, "mean_absolute_difference_as_percent_of_the_mean_size": 14.4, "mean_absolute_difference_in_changes_between_members_as_percent_of_their_mean_size": 26.7}}}, {"quantity": "the reverse barrier, in eV", "methods_and_checks": ["Plane-wave PAW DFT, with waves that fade out about a cutoff of 510 eV and end at 561, the one k-point (¼, ¼, ¼) and 0.01 eV of Gaussian smearing. A learned potential proposed each route, and r²SCAN and HSE06 each relaxed its ends and its elastic band, unless a member's note says otherwise. The other hybrids are single points on HSE06's path, and the other functionals on r²SCAN's. Each member has its own lowest route, so the partner atoms can differ, as well as what the series changes. A route has a start and an end. Each is this route's own local minimum, with the reactants or the products side by side, and their lowest form can lie well under it. A site alone was relaxed once from the clean stack's structure, with no search for lower forms. Against 10 measured activation energies of H₂'s reaction with dangling bonds and of the H's loss, with zero-point terms, HSE06 was 0.35 eV off on average (16% of their size). That missed our marks, but beat predicting no change between like cases. The others' mean misses were: HISS 0.36 eV (17%), r²SCAN 0.39 eV (18%). At the Si and Ge of a channel, its barriers counted from H₂ in the gas were on average 0.33 eV too low (21%), and its energies to free an H atom 0.48 eV too high (18%). Some of the measured barriers count from H₂ dissolved in the oxide, which could move that first error by 0.1 eV (6%) either way. Those are all in Si, SiGe, SiC or SiO₂, and no other material's, passivant's or step's energy was checked. For Al₂O₃ on cation-terminated In₀.₅Ga₀.₅As(001), the HSE06 barrier for holes from In₀.₅Ga₀.₅As into amorphous Al₂O₃, as a mean over its interfaces, is 0.50 eV (19%) under one laboratory's measurement. For Al₂O₃ on cation-terminated In₀.₅Ga₀.₅As(001), the HSE06 barrier for electrons from the valence edge of In₀.₅Ga₀.₅As into amorphous Al₂O₃, as a mean over its interfaces, is 0.08 eV (2%) under the median of 2 laboratories' measurements. On Al₂O₃ on cation-terminated In₀.₅Ga₀.₅As(001): The disorder of so small a cell leaves a built-in field of about 0.5 V/nm in the film, in HSE06, which shifts its levels with depth."], "members": [{"member": "H in a bond of the channel, with the charge +1", "note": "The step is Ga–H + H in a bond of the channel → bare Ga + H₂, in a cell of charge +1. In HSE06 and r²SCAN H264 starts on As93 alone, and not midway in a bond. In r²SCAN another route's start, with the reactants placed otherwise, lies 0.69 eV under this one's, so the barrier from there is that much higher. In r²SCAN another route's end, with the products placed otherwise, lies 0.24 eV under this one's, so the barrier from there is that much higher.", "HSE06": 1.09, "HISS": 1.14, "r²SCAN": 1.06}, {"member": "H in a bond of the channel, with the charge −1", "note": "The step is Ga–H + H in a bond of the channel → bare Ga + H₂, in a cell of charge −1. In HSE06 and r²SCAN H264 starts on In99 alone, and not midway in a bond.", "HSE06": 0.32, "HISS": 0.36, "r²SCAN": 0.27}, {"member": "a proton on an anion", "note": "The step is Ga–H + H on an anion → bare Ga + H₂, in a cell of charge +1.", "HSE06": 0.18, "HISS": 0.16, "r²SCAN": 0.21}], "agreement": {"margin": 0.05, "all methods": {"on_each_member's_sign": {"agree": 3, "disagree": 0}, "on_each_pair's_order": {"agree": 3, "disagree": 0}}, "HISS against HSE06": {"on_each_member's_sign": {"agree": 3, "disagree": 0}, "on_each_pair's_order": {"agree": 3, "disagree": 0}, "mean_difference": 0.0233, "mean_absolute_difference_as_percent_of_the_mean_size": 6.9, "mean_absolute_difference_in_changes_between_members_as_percent_of_their_mean_size": 7.7}, "r²SCAN against HSE06": {"on_each_member's_sign": {"agree": 3, "disagree": 0}, "on_each_pair's_order": {"agree": 3, "disagree": 0}, "mean_difference": -0.0167, "mean_absolute_difference_as_percent_of_the_mean_size": 6.9, "mean_absolute_difference_in_changes_between_members_as_percent_of_their_mean_size": 8.8}}}, {"quantity": "the reaction energy, in eV", "methods_and_checks": ["Plane-wave PAW DFT, with waves that fade out about a cutoff of 510 eV and end at 561, the one k-point (¼, ¼, ¼) and 0.01 eV of Gaussian smearing. A learned potential proposed each route, and r²SCAN and HSE06 each relaxed its ends and its elastic band, unless a member's note says otherwise. The other hybrids are single points on HSE06's path, and the other functionals on r²SCAN's. Each member has its own lowest route, so the partner atoms can differ, as well as what the series changes. A route has a start and an end. Each is this route's own local minimum, with the reactants or the products side by side, and their lowest form can lie well under it. A site alone was relaxed once from the clean stack's structure, with no search for lower forms. Against 10 measured activation energies of H₂'s reaction with dangling bonds and of the H's loss, with zero-point terms, HSE06 was 0.35 eV off on average (16% of their size). That missed our marks, but beat predicting no change between like cases. The others' mean misses were: HISS 0.36 eV (17%), r²SCAN 0.39 eV (18%). At the Si and Ge of a channel, its barriers counted from H₂ in the gas were on average 0.33 eV too low (21%), and its energies to free an H atom 0.48 eV too high (18%). Some of the measured barriers count from H₂ dissolved in the oxide, which could move that first error by 0.1 eV (6%) either way. Those are all in Si, SiGe, SiC or SiO₂, and no other material's, passivant's or step's energy was checked. For Al₂O₃ on cation-terminated In₀.₅Ga₀.₅As(001), the HSE06 barrier for holes from In₀.₅Ga₀.₅As into amorphous Al₂O₃, as a mean over its interfaces, is 0.50 eV (19%) under one laboratory's measurement. For Al₂O₃ on cation-terminated In₀.₅Ga₀.₅As(001), the HSE06 barrier for electrons from the valence edge of In₀.₅Ga₀.₅As into amorphous Al₂O₃, as a mean over its interfaces, is 0.08 eV (2%) under the median of 2 laboratories' measurements. On Al₂O₃ on cation-terminated In₀.₅Ga₀.₅As(001): The disorder of so small a cell leaves a built-in field of about 0.5 V/nm in the film, in HSE06, which shifts its levels with depth."], "members": [{"member": "H in a bond of the channel, with the charge +1", "note": "The step is Ga–H + H in a bond of the channel → bare Ga + H₂, in a cell of charge +1. In HSE06 and r²SCAN H264 starts on As93 alone, and not midway in a bond. In r²SCAN another route's start, with the reactants placed otherwise, lies 0.69 eV under this one's, so the barrier from there is that much higher. In r²SCAN another route's end, with the products placed otherwise, lies 0.24 eV under this one's, so the barrier from there is that much higher.", "HSE06": -0.29, "HISS": -0.16, "r²SCAN": -0.31}, {"member": "H in a bond of the channel, with the charge −1", "note": "The step is Ga–H + H in a bond of the channel → bare Ga + H₂, in a cell of charge −1. In HSE06 and r²SCAN H264 starts on In99 alone, and not midway in a bond.", "HSE06": 0.18, "HISS": 0.36, "r²SCAN": 0.11}, {"member": "a proton on an anion", "note": "The step is Ga–H + H on an anion → bare Ga + H₂, in a cell of charge +1.", "HSE06": 0.6, "HISS": 0.75, "r²SCAN": 0.44}], "agreement": {"margin": 0.05, "all methods": {"on_each_member's_sign": {"agree": 3, "disagree": 0}, "on_each_pair's_order": {"agree": 3, "disagree": 0}}, "HISS against HSE06": {"on_each_member's_sign": {"agree": 3, "disagree": 0}, "on_each_pair's_order": {"agree": 3, "disagree": 0}, "mean_difference": 0.153, "mean_absolute_difference_as_percent_of_the_mean_size": 43.0, "mean_absolute_difference_in_changes_between_members_as_percent_of_their_mean_size": 5.6}, "r²SCAN against HSE06": {"on_each_member's_sign": {"agree": 3, "disagree": 0}, "on_each_pair's_order": {"agree": 3, "disagree": 0}, "mean_difference": -0.0833, "mean_absolute_difference_as_percent_of_the_mean_size": 23.4, "mean_absolute_difference_in_changes_between_members_as_percent_of_their_mean_size": 15.7}}}]}